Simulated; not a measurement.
{"formula": "CaRu2GeP", "space_group": "I4mm", "property": "electric field gradients and quadrupole couplings", "method": {"name": "r²SCAN", "program": "dft", "known_error": "In our tests on 74 crystals, 83 quadrupole couplings of various elements lay typically 10% from the measured ones, and within 25% four times in five, though small ones can be far off."}, "notes": ["The gradients are for atoms at rest. Vzz is the tensor's principal value of largest size. A coupling is the size of eQVzz/h, for the isotope's tabulated quadrupole moment Q (Stone, IAEA, INDC(NDS)-0833, 2021)."], "caution": "Some of these results are doubtful; see the notes after them.", "values": {"sites": {"Ca": {"Vzz_1e21_V_per_m2": -2.9, "asymmetry": 0.0, "Vzz_axis": "along c", "isotope": "43Ca", "quadrupole_coupling_size_MHz": 2.86, "highest_NQR_line_MHz": 0.614}, "Ru": {"Vzz_1e21_V_per_m2": 4.86, "asymmetry": 0.24, "isotope": "101Ru", "quadrupole_coupling_size_MHz": 54.1, "highest_NQR_line_MHz": 16.1}, "Ge": {"Vzz_1e21_V_per_m2": 7.93, "asymmetry": 0.0, "isotope": "73Ge", "quadrupole_coupling_size_MHz": 37.6, "highest_NQR_line_MHz": 6.27}, "P": {"Vzz_1e21_V_per_m2": 4.29, "asymmetry": 0.0}}}, "structure": {"cell": {"a": 4.141, "c": 9.885}, "sites": [["Ca", "2a", 0, 0, 0], ["Ru", "4b", 0, 0.5, 0.2431], ["Ge", "2a", 0, 0, 0.3731], ["P", "2a", 0, 0, 0.6397]], "relaxed_in": "r²SCAN", "starting_structure": "a calculated one from the Open Quantum Materials Database"}, "ground_state": {"method": "r²SCAN", "program": "dft", "energy_above_hull_meV_per_atom": 0, "magnetic_order": "none"}, "notes_on_the_results": {"notes": ["At Ru, Ge and P, a coarser mesh of k-points may change the gradient by up to a quarter, or by 0.04 × 10²¹ V/m² where it is small."]}, "run_times": {"this_property": ["r²SCAN single point with electric field gradients, 2 runs (5 atoms): 23 s (2,025 k-points) and 38 s (4,800 k-points) on 4 vCPUs (AMD EPYC)."]}}